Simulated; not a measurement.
{"formula": "PdGa3", "space_group": "Cmcm", "property": "optical response and colour of a metal", "method": {"name": "r²SCAN", "program": "dft", "known_error": "In our tests on 21 metals, its reflectance near 633 nm missed the measured one by 4 percentage points in the median, but by 19 to 28 in copper, TiN and AuAl₂, and in an earlier test by 38 in VN."}, "notes": ["The spectrum is that of independent particles, without local fields or spin–orbit coupling. The free electrons' damping isn't calculated, but taken as 0.1 eV. The transitions between bands are smeared by 0.1 eV, and their lifetimes, which would smooth peaks and dips, are left out.", "A reflectance is a flat surface's at normal incidence, and the colour is that of its mirror reflection in daylight. They and ε are means over polarisations. The film is free-standing and has that mean ε, and the sunlight is AM1.5G. The sphere is far smaller than the wavelength, and a value for a range is a mean over photon energy. The dip is the lowest clear local minimum from 390 to 750 nm, and its place is only rough.", "The lowest plasmon is taken as the first energy at which ε₁ rises through zero with an ε₂ under 2, or under 5 if that zero is sharp. The strongest peak of energy loss can lie far higher. Over 8 eV ε₁ often grazes zero, so the plasmon can be many eV wide, and another zero could have counted. Its energy hasn't been tested against measurement."], "values": {"unscreened_plasma_energy_of_free_electrons_eV": 5.86, "least_unscreened_plasma_energy_over_polarisations_eV": 5.26, "polarisation_of_plasmon_and_onset": "along a", "lowest_plasmon_eV": 14.82, "interband_onset_eV": null, "reflectance_percent": {"450 nm": 71, "550 nm": 65, "633 nm": 64, "650 nm": 64}, "permittivity_at_633_nm": {"ε1": -4.9, "ε2": 32}, "dip_in_reflectance": {"wavelength_nm": 630, "reflectance_percent": 64}, "interband_ε2": {"0.5 eV": 37, "0.75 eV": 44, "1 eV": 51, "1.25 eV": 49, "1.5 eV": 39, "2 eV": 32, "3 eV": 16, "5 eV": 6.6}, "plasmonic_quality_−ε1/ε2_at_633_nm": 0.15, "colour_CIELAB": {"L*": 85, "a*": 1, "b*": -4, "C*": 4}, "sunlight_absorbed_by_an_opaque_piece_percent": 31, "daylight_through_a_10_nm_film_percent": 12, "width_of_hyperbolic_range_eV": 0.0, "absorption_of_a_small_sphere_in_water_um2_per_um3": {"400 to 700 nm": 8.9, "700 to 1350 nm": 3.2}, "mean_interband_ε2_from_800_to_2500_nm": 46}, "structure": {"cell": {"a": 3.763, "b": 8.742, "c": 8.091}, "sites": [["Pd", "4c", 0, 0.2062, 0.25], ["Ga", "4c", 0, 0.9184, 0.25], ["Ga", "8f", 0, 0.3604, 0.537]], "relaxed_in": "r²SCAN", "starting_structure": "a calculated one from the Alexandria database"}, "ground_state": {"method": "r²SCAN", "program": "dft", "energy_above_hull_meV_per_atom": 31, "magnetic_order": "none"}, "notes_on_the_results": {"notes": ["The free electrons' plasma energy is 5.86 eV (6.9 along a, 5.3 along b and 5.3 along c). The plasmon is given for light polarised along a, where the crystal conducts best. With the transitions between bands, the lowest plasmon lies at 14.82 eV, where that polarisation's ε₁ rises through zero and ε₂, with the free electrons' part, is 0.65.", "Up to 8 eV, the mean ε₂ of the transitions between bands has a local peak of 54 at 1.1 eV. For light polarised along a, the ε₂ of the transitions between bands is already over 1 at 0.3 eV, the lowest energy that is looked at, so no onset is given. A clear window, in which it stays under 1 just above the plasmon, is looked for only where the plasmon lies under 5 eV.", "At 633 nm, depending on the polarisation, it reflects 68% along a, 65% along b and 59% along c, a contrast of 9 points.", "The absorption of a small sphere of it in water has no strong, clear peak between 0.5 and 5 eV, but rises to 81 μm² per μm³ by 5 eV. The sphere's plasmon needs ε₁ near −3.5 and a small ε₂.", "From 0.74 eV to 1.61 eV, ε₁ is negative for one polarisation and positive for another. But to count as hyperbolic it has to be larger in size than ε₂ in both, and no such range is 0.05 eV wide. Within that stretch it comes nearest at 0.92 eV, where ε is −19 + 53i along a, 1.6 + 53i along b and 12 + 50i along c."]}, "run_times": {"this_property": ["r²SCAN single point with independent-particle optics (8 atoms, 432 k-points, 216-point k-mesh for the optics, 109 bands, k·p interpolation between the k-points): 1.8 min on 4 vCPUs (AMD EPYC)."]}}